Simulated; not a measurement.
{"formula": "Mg6Ag10Ga", "space_group": "P-31m", "property": "Bader charges", "method": {"name": "r²SCAN, with Bader's analysis of the density", "program": "our DFT code", "known_error": "In our tests on over 100 crystals, our DFT code's and VASP's mean charges of an element differed by 0.01 e in the median, and by about 0.3 e at most, in perchlorates, where our DFT code's match a calculation with all the electrons."}, "notes": ["Sites are numbered by element in the order of the structure's list, and are given only where an element's atoms differ by 0.05 e or more.", "A Bader charge is not an oxidation state: in a salt it's usually smaller, and in an alloy it also counts how the atoms share the space.", "Our own script averages the atoms' charges, and gives any maximum of the density on a bond between two like atoms of a non-metal or metalloid to those atoms.", "Electrons between the atoms, as in an electride, count as an atom's unless the density has a maximum there."], "values": {"mean_charges_e": {"Mg": 1.56, "Ag": -0.86, "Ga": -0.7}, "charges_of_unlike_sites_e": {"Ag1": -1.29, "Ag2": -0.39, "Ag3": -0.88}, "mean_basin_volumes_Å3": {"Mg": 6.2, "Ag": 24.6, "Ga": 25.1}}, "structure": {"cell": {"a": 7.936, "c": 5.647}, "sites": [["Mg", "6k", 0.3521, 0, 0.1815], ["Ag", "2c", "1/3", "2/3", 0], ["Ag", "2d", "1/3", "2/3", 0.5], ["Ag", "6k", 0.2985, 0, 0.6684], ["Ga", "1a", 0, 0, 0]], "relaxed_in": "r²SCAN", "starting_structure": "a calculated one from the Alexandria database"}, "ground_state": {"method": "r²SCAN", "program": "our DFT code", "energy_above_hull_meV_per_atom": 72, "magnetic_order": "none"}, "run_times": {"this_property": ["Our DFT code, r²SCAN single point with Bader charges (17 atoms, 324 k-points): 24 s on 16 vCPUs (Intel Xeon)."]}}